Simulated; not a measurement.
{"formula": "C12H32Se2Si4", "space_group": "P-1", "property": "effective masses", "method": {"name": "r²SCAN+rVV10 without spin–orbit coupling or phonons, as the bare bands' conductivity masses, averaged over each edge's carriers at 300 K", "program": "The DFT code and BoltzTraP2 26.3.1"}, "notes": ["A carrier's mass is the harmonic mean over directions.", "The distance to the next band is the least at one k-point, among the states within 0.1 eV of the edge.", "Values are capped at 50 mₑ. A heavier mass is only rough, and the interpolation's noise can make it far too light.", "Coordinates of k are in the reciprocal axes of the conventional cell.", "The remaining notes are on the crystal's structure and ground state.", "In a crystal of molecules, the gap in r²SCAN+rVV10 was typically 35 to 45% narrower than by G₀W₀ in our tests."], "caution": "Some of these results are doubtful; see the notes after them.", "structure": {"cell": {"a": 6.082, "b": 7.926, "c": 11.332, "alpha": 103.24, "beta": 95.37, "gamma": 106.63}, "sites": [["Si", "2i", 0.1194, 0.3813, 0.2169], ["Si", "2i", 0.1561, 0.1433, 0.3005], ["C", "2i", 0.0097, 0.539, 0.3294], ["C", "2i", 0.099, 0.7155, 0.931], ["C", "2i", 0.1219, 0.9686, 0.6487], ["C", "2i", 0.2303, 0.9642, 0.1844], ["C", "2i", 0.397, 0.2373, 0.4378], ["C", "2i", 0.4056, 0.5167, 0.1853], ["H", "2i", 0.0135, 0.3519, 0.7096], ["H", "2i", 0.1089, 0.0851, 0.6157], ["H", "2i", 0.1583, 0.5331, 0.6504], ["H", "2i", 0.1324, 0.5999, 0.416], ["H", "2i", 0.1586, 0.8724, 0.5733], ["H", "2i", 0.1735, 0.6126, 0.9505], ["H", "2i", 0.2384, 0.8349, 0.9256], ["H", "2i", 0.2713, 0.018, 0.7233], ["H", "2i", 0.3115, 0.883, 0.2289], ["H", "2i", 0.3492, 0.0288, 0.1292], ["H", "2i", 0.3598, 0.3394, 0.5089], ["H", "2i", 0.3814, 0.6149, 0.1355], ["H", "2i", 0.4192, 0.1294, 0.4783], ["H", "2i", 0.4376, 0.697, 0.5879], ["H", "2i", 0.4902, 0.4303, 0.1297], ["H", "2i", 0.4731, 0.406, 0.7292], ["Se", "2i", 0.0498, 0.2002, 0.9311]], "relaxed_in": "r²SCAN+rVV10", "starting_structure": "a measured one from the Crystallography Open Database"}, "values": {"electron_mass_mₑ": 1.4, "electron_masses_by_direction_mₑ": {"at 28° from [01−1]": 0.91, "at 5° from a": 1.6, "at 19° from the normal to the ab plane": 2.2}, "electron_density_of_states_mass_mₑ": 1.5, "effective_density_of_conduction_states_at_300_K_per_cm3": 4.5e+19, "conduction_bottom_at": "zone-boundary point k = (0.5, 0, 0)", "distance_to_the_next_conduction_band_eV": 0.32, "hole_mass_mₑ": 6.9, "hole_masses_by_direction_mₑ": {"along b": 2.4, "at 10° from the normal to the bc plane": "over 50", "normal to the ab plane": "over 50"}, "hole_density_of_states_mass_mₑ": 9.6, "effective_density_of_valence_states_at_300_K_per_cm3": 7.4e+20, "valence_top_at": "zone-boundary point k = (0, 0.5, −0.5)", "distance_to_the_next_valence_band_eV": 0.51}, "ground_state": {"method": "r²SCAN+rVV10", "program": "dft", "energy_above_hull_meV_per_atom": 115, "magnetic_order": "none"}, "notes_on_the_results": {"notes": ["Holes, whose edge lies at the zone-boundary point k = (0, 0.5, −0.5): 2.36 mₑ along b, 110 at 10° from the normal to the bc plane and 980 normal to the ab plane, with a harmonic mean of 6.92. Their density-of-states mass, with all bands and valleys, is 9.56 mₑ. At the edge's own wavevector, the next band lies 0.80 eV lower. Among the states within 0.1 eV of the edge, that vertical distance falls to about 0.51 eV."], "on_the_method": {"known_error": "We have no test on crystals of molecules or on bands as narrow as its holes', whose masses depend strongly on the functional, and whose real carriers often hop as small polarons."}}, "run_times": {"this_property": ["r²SCAN+rVV10 single point with band energies, 5 runs (50 atoms, 24 k-points): from 15 s (bands at 62 k-points) to 34 s (bands at 306 k-points) on 16 vCPUs (AMD EPYC), summing to 2.2 min.", "BoltzTraP2, band interpolation and Boltzmann transport (50 atoms, 4 bands, 600 irreducible k-points): 9 s on 4 vCPUs (AMD EPYC).", "Together these used 36 vCPU-minutes."]}}